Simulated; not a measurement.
{"formula": "Sn2ClF3", "space_group": "P2_13", "property": "spin–orbit splittings at the band edges", "method": {"name": "r²SCAN with spin–orbit coupling", "program": "dft", "known_error": "In our tests on 11 semiconductors with no atom heavier than tellurium, r²SCAN's split-off energies were typically 5% under the measured ones (in Carrier and Wei, arXiv:cond-mat/0403409), while its gaps are usually too narrow, and its spin splittings have had only one test against measurement (Sakano et al., arXiv:1205.3005)."}, "notes": ["The bands, and so the gap, were made self-consistent with spin–orbit coupling, with no atom moved.", "Coordinates of k are in the reciprocal axes of the conventional cell.", "The remaining notes are on the crystal's structure and ground state.", "The gap of a halide in r²SCAN is typically 25 to 35% too narrow, by our tests."], "caution": "The crystal's structure or ground state is in some doubt; see the notes after the results.", "structure": {"cell": {"a": 7.828}, "sites": [["Sn", "4a", 0.0994, 0.0994, 0.0994], ["Sn", "4a", 0.4328, 0.4328, 0.4328], ["Cl", "4a", 0.7608, 0.7608, 0.7608], ["F", "12b", 0.1168, 0.1243, 0.3687]], "relaxed_in": "r²SCAN", "starting_structure": "a measured one from the Crystallography Open Database"}, "values": {"r²SCAN_gap_without_the_coupling_eV": 4.0, "r²SCAN_gap_with_the_coupling_eV": 3.94, "valence_top_at": "near k = (0.46, 0.46, 0.46)", "conduction_bottom_at": "near k = (0.04, 0.04, 0.04)", "valence_spin_splitting_meV": 7, "conduction_spin_splitting_meV": 31, "conduction_spin_splitting_coefficient_α_eV_Å": 0.34}, "ground_state": {"method": "r²SCAN", "program": "dft", "energy_above_hull_meV_per_atom": 0, "magnetic_order": "none"}, "notes_on_the_results": {"notes": ["Without the coupling, neither edge is a threefold level that lies clear of the other bands, so no split-off energy is given.", "Spins at the valence edge: the next level's spin isn't opposed to the edge's. The edge and the nearest level with an opposed spin lie 7.2 meV apart. The edge lies 0.058 Å⁻¹ from R, where time reversal makes them meet, and 6.7 meV higher than the band there. At R the level is fourfold, or nearly, so no one linear coefficient describes it.", "Spins at the conduction edge: the band's two branches lie 31 meV apart. The edge lies 0.058 Å⁻¹ from Γ, where time reversal makes them meet, and 13 meV lower than the band there. Near Γ they part by 2αk, with a linear coefficient α of 0.34 eV Å in every direction. The spins point towards the point or away from it, in a radial pattern. Their component along any one axis makes up at most 35% of their squared length, with each direction of k weighted by its splitting squared. Rashba's pattern makes up 0% of the spins' squared length, with the same weights.", "The remaining notes are on the crystal's structure and ground state.", "The crystal's relaxation began in space group P2_12_12_1 with 24 atoms in the primitive cell, and ended within 0.03 Å of the higher symmetry of space group P2_13.", "Learned potentials relaxed some other structures of this formula and put them higher, and DFT didn't calculate them, so one may still be lower."]}, "run_times": {"this_property": ["r²SCAN+SOC single point with band energies (24 atoms, 3×3×3 k-mesh, with a search for the band edges over many further k-points): 2.2 min on 16 vCPUs (AMD EPYC)."]}}